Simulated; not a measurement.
{"formula": "K2CeBr2Cl4", "space_group": "C2/m", "property": "Bader charges", "method": {"name": "r²SCAN+rVV10, with Bader's analysis of the density", "program": "our DFT code", "known_error": "In our tests on over 100 crystals, our DFT code's and VASP's mean charges of an element differed by 0.01 e in the median, and by about 0.3 e at most, in perchlorates, where our DFT code's match a calculation with all the electrons."}, "notes": ["A Bader charge is not an oxidation state: in a salt it's usually smaller, and in an alloy it also counts how the atoms share the space.", "Our own script averages the atoms' charges, and gives any maximum of the density on a bond between two like atoms of a non-metal or metalloid to those atoms.", "The remaining notes are on the crystal's structure and ground state.", "The gap of a halide in r²SCAN+rVV10 is typically 25 to 35% too narrow, by our tests."], "values": {"mean_charges_e": {"K": 0.88, "Ce": 2.13, "Br": -0.61, "Cl": -0.67}, "mean_basin_volumes_Å3": {"K": 22.8, "Ce": 17.7, "Br": 40.1, "Cl": 34.3}}, "structure": {"cell": {"a": 12.999, "b": 7.191, "c": 7.45, "beta": 126.02}, "sites": [["K", "4i", 0.241, 0, 0.7733], ["Ce", "2a", 0, 0, 0], ["Br", "4i", 0.2566, 0, 0.3504], ["Cl", "8j", 0.0485, 0.2519, 0.8051]], "relaxed_in": "r²SCAN+rVV10", "starting_structure": "a calculated one, made by putting other elements into a structure from the Materials Project or the Crystallography Open Database and relaxing it with the learned potential PET-OMat"}, "ground_state": {"method": "r²SCAN+rVV10", "program": "our DFT code", "energy_above_hull_meV_per_atom": 31, "magnetic_order": "none"}, "run_times": {"this_property": ["Our DFT code, r²SCAN+rVV10 single point with Bader charges (9 atoms, 144 k-points): 37 s on 4 vCPUs (AMD EPYC)."]}}